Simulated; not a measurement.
{"formula": "Ca3UNp2N6", "space_group": "C2/m", "property": "Mössbauer parameters", "of": {"nucleus": "237Np"}, "method": {"name": "r²SCAN", "program": "dft", "known_error": "In our tests its isomer shifts missed 6 measured ones by 6 mm/s on average, of a range of 92."}, "notes": ["The parameters are for atoms at rest. They are calculated with harder PAW data than usual. Velocities are for the γ ray of 59.54 keV. The coupling is eQVzz, for the ground level's tabulated quadrupole moment Q of +3886 mb (Stone, IAEA, INDC(NDS)-0833, 2021).", "The isomer shift is against NpAl₂, from the density at the nucleus by a straight line that is fitted to the measured shifts of 6 sites. So few sites, of which only one is in a metal, make the known error itself unsure. The one of Np(VI) was missed by 16 mm/s when it was left out of the fit. We haven't compared this nucleus's calculated couplings with measured ones.", "Spin–orbit coupling is left out, which can move the gradients at and beside U and Np. In our tests it moved some heavy elements' by next to nothing, and Bi's in Bi₂Se₃ by over half.", "The gradients are those of the magnetic state, whose order, uneven filling of the orbitals or slight distortion can give a site a gradient or an asymmetry that the structure's symmetry forbids.", "A range runs over a site's atoms, which the magnetic state makes differ.", "The remaining notes are on the crystal's structure and ground state.", "A partly filled 5f shell has several states in r²SCAN, and a calculation can end in one that is up to 0.1 eV per atom above the lowest, with another gap and another ranking of the magnetic orders. In our tests, r²SCAN's volumes for metals with moments on uranium, plutonium or americium ran from 6% too small to 15% too large. In our tests against measurement, r²SCAN bound U₂N₃ too strongly, by 0.12 to 0.15 eV per atom, though it had UN's formation energy right.", "The ground state's moments on uranium and neptunium are the spins alone, without the orbital moments that spin–orbit coupling brings. The real moments on uranium and neptunium, and their order, may be quite different, and in many such metals they vanish.", "DFT can miss strong correlation in the 5f bands of uranium and neptunium, so the real states at the Fermi level may be quite different.", "r²SCAN can give a metal moments that are too large, or that the real one lacks, and can choose the wrong order."], "caution": "The crystal's structure or ground state is in some doubt; see the notes after the results.", "structure": {"cell": {"a": 6.092, "b": 10.55, "c": 6.058, "beta": 109.6}, "sites": [["Ca", "2a", 0, 0, 0], ["Ca", "4g", 0, 0.3346, 0], ["U", "2d", 0, 0.5, 0.5], ["Np", "4h", 0, 0.1668, 0.5], ["N", "4i", 0.252, 0, 0.7172], ["N", "8j", 0.2334, 0.3398, 0.72]], "relaxed_in": "r²SCAN", "starting_structure": "a calculated one from the Alexandria database"}, "values": {"sites": {"Np": {"isomer_shift_mm_per_s": {"from": -6, "to": -3}, "quadrupole_coupling_mm_per_s": null}}}, "ground_state": {"method": "r²SCAN", "program": "dft", "energy_above_hull_meV_per_atom": 11, "magnetic_order": "ferromagnetic"}, "notes_on_the_results": {"notes": ["At Np the calculation gives a quadrupole coupling eQVzz of +70.58 to +74.23 mm/s, from Vzz = +36.1 to +37.9 and η = 0.04, with Vzz in 10²¹ V/m².", "No quadrupole coupling is given as a value, since the f shell may be partly filled, and this calculation can't be relied on for which of its orbitals are filled.", "No hyperfine field is given, since at Np it usually comes mostly from the 5f electrons' orbital moment, which needs spin–orbit coupling.", "The remaining notes are on the crystal's structure and ground state.", "A distortion to a lower symmetry shifts atoms by up to 0.03 Å, which is averaged out in the structure that is given.", "Spin–orbit coupling takes the ground state's density of states at the Fermi level from 0.21 to 0.34 per eV per atom."]}, "run_times": {"this_property": ["r²SCAN single point with electric field gradients (24 atoms, 540 k-points, spin-polarised, 800 eV cutoff): 46 min on 32 vCPUs (Intel Xeon).", "r²SCAN single point with electric field gradients (24 atoms, 256 k-points, spin-polarised, 800 eV cutoff): 29 min on 16 vCPUs (Intel Xeon).", "Together these used 32 vCPU-hours."]}}